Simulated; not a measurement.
{"formula": "AuSb2As2", "space_group": "C2/m", "property": "relaxed structure and formation energy", "method": {"name": "r²SCAN+rVV10", "program": "dft"}, "notes": ["The values with spin–orbit coupling rest on a further run, with no atom moved. All the others leave it out.", "The hull is built from a list of measured and predicted phases of these elements, in the same method. Most of those were relaxed by a learned potential and then loosely by DFT, which in a few left the potential's cell as it was.", "In our tests the cohesive energies of 22 transition metals missed by 0.4 eV per atom on average, and a compound carries its elements' errors in proportion.", "The states at the Fermi level are averaged over about 0.1 eV.", "The formation energy is relative to fcc Au, rhombohedral Sb and grey As.", "Our list of phases has no other structure of this formula, so none was compared."], "values": {"formation_energy_eV_per_atom": 0.067, "energy_above_hull_meV_per_atom": 100, "cohesive_energy_eV_per_atom": 3.04, "band_gap_eV": 0.0, "states_at_fermi_level_per_eV_per_atom": 0.3, "unenhanced_sommerfeld_coefficient_mJ_per_K2_per_mol_of_atoms": 0.72, "density_g_per_cm3": 8.32, "volume_Å3_per_atom": 23.56, "magnetic_order": "none", "formation_energy_with_spin_orbit_eV_per_atom": 0.067, "band_gap_with_spin_orbit_eV": 0.0, "states_at_fermi_level_with_spin_orbit_per_eV_per_atom": 0.31, "dimensions_of_bonding": 3, "is_polar": false, "nearest_neighbours_Å": {"Au–As": 2.61, "Sb–As": 2.7}, "neighbours": {"Au": "4 As at 2.61 Å and 2 Sb at 3.10 Å [AuAs₄ square, angles 80 to 100°]", "Sb": "3 As (1 at 2.70 and 2 at 3.00 Å), 2 Sb at 2.95 Å and 1 Au at 3.10 Å", "As": "2 Au at 2.61 Å and 3 Sb (1 at 2.70 and 2 at 3.00 Å)"}, "lowest_mixture_of_other_formulas": [{"formula": "AuSb2", "space_group": "Pa-3", "share_of_atoms": 0.6, "formation_energy_eV_per_atom": -0.055, "structure_is_from": "the Materials Project"}, {"formula": "As", "share_of_atoms": 0.4}], "energy_above_that_mixture_meV_per_atom": 100}, "structure": {"cell": {"a": 12.186, "b": 4.008, "c": 5.153, "beta": 110.56}, "sites": [["Au", "2a", 0, 0, 0], ["Sb", "4i", 0.2055, 0, 0.7773], ["As", "4i", 0.4069, 0, 0.6708]], "relaxed_in": "r²SCAN+rVV10", "before_relaxation": {"source": "a calculated one from the Alexandria database", "space_group": "P-1", "cell": {"a": 4.167, "b": 5.388, "c": 6.659, "alpha": 68, "beta": 73.3, "gamma": 85.47}, "sites": [["Au", "1a", 0, 0, 0], ["Sb", "2i", 0.2521, 0.7919, 0.5667], ["As", "2i", 0.4607, 0.7049, 0.1733]]}}, "notes_on_the_results": {"notes": ["DFT reaches this structure both by itself and after a learned potential has taken the relaxation's first steps. No distortion of lower symmetry was looked for, except any that an order of spins or orbitals brings, so the crystal may be unstable against one.", "The crystal's relaxation began in space group P-1 with 5 atoms in the primitive cell, and ended within 0.03 Å of the higher symmetry of space group C2/m.", "Through its 4 As, Au shares edges with 2 Au and 2 Sb, and corners with 8 Sb. Through its 3 As, Sb shares edges with 1 Au and 2 Sb, and corners with 4 Au and 2 Sb (Sb–As–Sb 84°).", "No moments survive from a start with parallel spins."], "on_the_method": {"known_error": "On compounds with a large volume per atom in our tests, it missed measured formation enthalpies by 0.06 eV per atom and volumes by 1.7% on average. Its competing phases and elements may have used any of our builds. Put on one zero, their energies agreed within 0.13 meV per atom in nine of ten, but about one magnetic run in fifty ended in another state."}}, "run_times": {"relaxation_and_ground_state": ["The learned potential PET-MAD, first guess at the structure, which DFT may not use (5 atoms): 14 s on 4 vCPUs (AMD EPYC).", "r²SCAN+rVV10 single point, 3 runs (5 atoms): from 12 s (84 k-points, spin-polarised) to 14 s (300 k-points, light settings) on 4 vCPUs (Intel Xeon), summing to 40 s.", "r²SCAN+rVV10 single point (5 atoms, 300 k-points, spin-polarised, light settings): 10 s on 16 vCPUs (Intel Xeon).", "r²SCAN+rVV10 relaxation, 6 runs (5 atoms): from 11 s (120 k-points, 7 steps) to 64 s (840 k-points, 11 steps) on 16 vCPUs, summing to 3.0 min.", "r²SCAN+rVV10 single point with band energies (5 atoms, 384 k-points, bands at 914 k-points): 10 s on 16 vCPUs (AMD EPYC).", "r²SCAN+rVV10 single point with density of states (5 atoms, 180 k-points, 1,440-point k-mesh for the density of states): 10 s on 16 vCPUs (Intel Xeon).", "r²SCAN+rVV10+SOC single point with density of states (5 atoms, 180 k-points, 1,440-point k-mesh for the density of states): 28 s on 16 vCPUs (AMD EPYC).", "Together these used 67 vCPU-minutes."]}}